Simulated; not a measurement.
{"formula": "YCuSb2", "space_group": "P4/nmm", "property": "relaxed structure and formation energy", "method": {"name": "r²SCAN", "program": "dft", "known_error": "On compounds other than oxides and halides in our tests, it missed measured formation enthalpies by 0.06 eV per atom and volumes by 1.6% on average."}, "notes": ["A learned potential took the relaxation's first steps, and DFT finished it. No distortion of lower symmetry was looked for, except any that an order of spins or orbitals brings, so the crystal may be unstable against one.", "The values with spin–orbit coupling rest on a further run, with no atom moved. All the others leave it out.", "The hull is built from a list of measured and predicted phases of these elements, in the same method. Most of those were relaxed by a learned potential and then loosely by DFT, which in a few left the potential's cell as it was.", "In our tests the cohesive energies of 22 transition metals missed by 0.4 eV per atom on average, and a compound carries its elements' errors in proportion.", "The states at the Fermi level are averaged over about 0.1 eV.", "A label such as Sb1 counts that element's sites, in the structure's order.", "Our list of phases has no other structure of this formula, so none was compared."], "values": {"formation_energy_eV_per_atom": -0.7, "energy_above_hull_meV_per_atom": 0, "cohesive_energy_eV_per_atom": 3.98, "band_gap_eV": 0.0, "states_at_fermi_level_per_eV_per_atom": 0.3, "unenhanced_sommerfeld_coefficient_mJ_per_K2_per_mol_of_atoms": 0.71, "density_g_per_cm3": 7.19, "volume_Å3_per_atom": 22.87, "magnetic_order": "none", "formation_energy_with_spin_orbit_eV_per_atom": -0.7, "band_gap_with_spin_orbit_eV": 0.0, "states_at_fermi_level_with_spin_orbit_per_eV_per_atom": 0.29, "dimensions_of_bonding": 3, "is_polar": false, "nearest_neighbours_Å": {"Cu–Sb": 2.66, "Sb–Sb": 3.01, "Y–Sb": 3.16}, "neighbours": {"Y": "8 Sb (4 at 3.16 and 4 at 3.28 Å) and 4 Cu at 3.32 Å [distorted cuboctahedron]", "Cu": "4 Sb at 2.66 Å, 4 Cu at 3.01 Å and 4 Y at 3.32 Å", "Sb1": "4 Sb at 3.01 Å and 4 Y at 3.28 Å", "Sb2": "4 Cu at 2.66 Å and 4 Y at 3.16 Å"}, "lowest_mixture_of_other_formulas": [{"formula": "YSb", "space_group": "Fm-3m", "share_of_atoms": 0.5, "formation_energy_eV_per_atom": -1.399, "structure_is_from": "the Materials Project"}, {"formula": "Cu", "share_of_atoms": 0.25}, {"formula": "Sb", "share_of_atoms": 0.25}], "energy_above_that_mixture_meV_per_atom": 0}, "structure": {"origin_choice": 2, "cell": {"a": 4.256, "c": 10.101}, "sites": [["Y", "2c", 0.25, 0.25, 0.2522], ["Cu", "2a", 0.75, 0.25, 0], ["Sb", "2b", 0.75, 0.25, 0.5], ["Sb", "2c", 0.25, 0.25, 0.8426]], "relaxed_in": "r²SCAN", "before_relaxation": {"source": "a calculated one from the Materials Project", "space_group": "P4/nmm", "origin_choice": 2, "cell": {"a": 4.297, "c": 9.892}, "sites": [["Y", "2c", 0.25, 0.25, 0.253], ["Cu", "2a", 0.75, 0.25, 0], ["Sb", "2b", 0.75, 0.25, 0.5], ["Sb", "2c", 0.25, 0.25, 0.8432]]}}, "notes_on_the_results": {"notes": ["The formation energy is relative to hcp Y (ferromagnetic in r²SCAN, unlike the real metal; the moments lower it by about 40 meV per atom), fcc Cu and rhombohedral Sb.", "The relaxed crystal is itself among the listed phases, one from the Materials Project, and the Materials Project or the COD lists a sample in its space group.", "No lower state came from starting with parallel spins."]}, "run_times": {"relaxation_and_ground_state": ["r²SCAN single point, 5 runs (8 atoms): from 4 s (192 k-points, light settings) to 20 s (192 k-points, spin-polarised, light settings) on 4 vCPUs (AMD EPYC), summing to 57 s.", "r²SCAN relaxation (8 atoms, 216 k-points, 6 steps): 44 s on 4 vCPUs (AMD EPYC).", "r²SCAN single point with band energies, 3 runs (8 atoms, 256 k-points): from 8 s (bands at 24 k-points) to 19 s (bands at 126 k-points) on 4 vCPUs (AMD EPYC), summing to 35 s.", "r²SCAN single point with band energies (8 atoms, 256 k-points, bands at 378 k-points): 13 s on 16 vCPUs (AMD EPYC).", "r²SCAN single point with density of states (8 atoms, 147 k-points, 1,176-point k-mesh for the density of states): 11 s on 4 vCPUs (AMD EPYC).", "r²SCAN+SOC single point with density of states (8 atoms, 147 k-points, 1,176-point k-mesh for the density of states): 84 s on 16 vCPUs (AMD EPYC).", "Together these used 36 vCPU-minutes."]}}